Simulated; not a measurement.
{"formula": "Cs2LiRh3F12", "space_group": "R-3m", "property": "refractive index and optical absorption", "method": {"name": "r²SCAN by independent particles, moved to HSE06's gap, without excitons, local fields, phonons or spin–orbit coupling", "program": "dft"}, "notes": ["If this gap lies between the filled and the empty d levels of Rh, excitations within that shell can absorb light far below it.", "The onsets share the error of HSE06's gap. In our tests on 13 compounds of Ru, Rh or Os without moments, to which it gave under 2.3 eV, HSE06's gap was always wider than the measured one, by 0.35 eV on average.", "Coordinates of k are in the reciprocal axes of the conventional cell.", "The remaining notes are on the crystal's structure and ground state.", "In our tests on compounds of Rh, Ir, Pd, Pt or Au with oxygen or a halogen, the gap in r²SCAN was typically 30 to 50% narrower than HSE06's, which may itself be too wide."], "caution": "Some of these results are doubtful; see the notes after them.", "structure": {"cell": {"a": 7.262, "c": 18.272}, "sites": [["Cs", "6c", 0, 0, 0.3653], ["Li", "3a", 0, 0, 0], ["Rh", "9d", 0.5, 0, 0.5], ["F", "18h", 0.1331, 0.8669, 0.9381], ["F", "18h", 0.1358, 0.8642, 0.192]], "relaxed_in": "r²SCAN", "starting_structure": "a calculated one from the Alexandria database"}, "values": {"refractive_index_at_long_wavelengths": 1.71, "electronic_permittivity": 2.91, "refractive_index_at_589_nm": 1.75, "refractive_index_at_589_nm_by_polarisation": {"across c": 1.78, "along c": 1.7}, "birefringence_at_long_wavelengths": 0.049, "birefringence_at_589_nm": 0.082, "abbe_number": 19, "onset_of_direct_absorption_at_1_per_μm_eV": 3.53, "onset_above_band_gap_eV": 0.07, "onset_of_direct_absorption_at_10_per_μm_eV": 3.75, "direct_absorption_at_589_nm_per_μm": 0, "efficiency_of_an_ideal_solar_cell_0.5_μm_thick_by_direct_absorption_percent": 1.2}, "ground_state": {"method": "r²SCAN", "program": "dft", "energy_above_hull_meV_per_atom": 0, "magnetic_order": "none"}, "notes_on_the_results": {"notes": ["The shift to HSE06's gap, of 1.84 eV, is probably set by d or f levels. It would then be false for the other transitions, and this spectrum far from the real one.", "Every transition is moved up by 1.84 eV, which makes the least direct gap 3.47 eV, as in HSE06. That is also its band gap, to within 0.02 eV.", "The transition across r²SCAN's least direct gap, at the zone-boundary point k = (0, 0, 1.5), is forbidden or nearly so: its Kane energy 2|p|²/m is under 0.01 eV. No transition at that point up to 3.0 eV higher has a mean Kane energy of 1 eV.", "The polarisations' onsets lie close together: their spread, from where one reaches 1 per μm to where all do, is 0.03 eV.", "Up to 10 eV, the mean ε₂, smoothed by 0.1 eV, has 5 peaks, of which the lowest in energy and the most prominent are 2.4 at 4.3 eV, 1.4 at 4.8 eV, 3.1 at 8.1 eV and 2.9 at 9.3 eV.", "The shift exceeds the gap that it corrects, so the strength of the absorption near the edge is uncertain.", "Spin–orbit coupling, which is left out, narrows the least direct gap by 0.15 eV, and may move the onsets by as much."], "on_the_method": {"known_error": "In our test on pyrite, in which so large a shift was set by d levels, this method put the edge of absorption over 1 eV too high."}}, "run_times": {"this_property": ["HSE06 single point with band energies (18 atoms, 50 k-points, bands at 2 k-points): 30 s on 16 vCPUs (Intel Xeon).", "r²SCAN single point with independent-particle optics (18 atoms, 4×4×4 k-mesh, 151 bands, k·p interpolation between the k-points): 76 s on 4 vCPUs (Intel Xeon).", "r²SCAN single point with independent-particle optics (18 atoms, 4×4×4 k-mesh, 1 k-point for the optics, 42 empty bands): 22 s on 4 vCPUs (Intel Xeon).", "Together these used 15 vCPU-minutes."]}}